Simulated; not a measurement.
{"formula": "Li4AlAsO6", "space_group": "C2", "property": "relaxed structure and formation energy", "method": {"name": "r²SCAN", "program": "dft", "known_error": "On oxides and halides in our tests, it missed measured formation enthalpies by 0.07 eV per atom and volumes by 1% on average. Its competing phases and elements may have used any of our builds. Put on one zero, their energies agreed within 0.13 meV per atom in nine of ten, but about one magnetic run in fifty ended in another state."}, "notes": ["A learned potential took the relaxation's first steps, and DFT finished it. No distortion of lower symmetry was looked for, except any that an order of spins or orbitals brings, so the crystal may be unstable against one.", "The hull is built from a list of measured and predicted phases of these elements, in the same method. Most of those were relaxed by a learned potential and then loosely by DFT, which in a few left the potential's cell as it was.", "A label such as Li1 counts that element's sites, in the structure's order.", "The formation energy is relative to bcc Li, fcc Al, black As (not its usual form) and O₂ molecules.", "Our list of phases has no other structure of this formula, so none was compared.", "The gap in r²SCAN is typically 20 to 30% too narrow, by our tests."], "structure": {"cell": {"a": 4.892, "b": 8.455, "c": 5.007, "beta": 109.35}, "sites": [["Li", "2a", 0, 0, 0], ["Li", "2a", 0, 0.3208, 0], ["Li", "2a", 0, 0.6534, 0], ["Li", "2b", 0, 0.1592, 0.5], ["Al", "2b", 0, 0.8263, 0.5], ["As", "2b", 0, 0.4917, 0.5], ["O", "4c", 0.212, 0.6546, 0.7218], ["O", "4c", 0.2374, 0.481, 0.2822], ["O", "4c", 0.248, 0.3428, 0.7207]], "relaxed_in": "r²SCAN", "before_relaxation": {"source": "a calculated one from the Open Quantum Materials Database", "space_group": "C2", "cell": {"a": 4.911, "b": 8.493, "c": 5.009, "beta": 109.43}, "sites": [["Li", "2a", 0, 0, 0], ["Li", "2a", 0, 0.3186, 0], ["Li", "2a", 0, 0.6546, 0], ["Li", "2b", 0, 0.158, 0.5], ["Al", "2b", 0, 0.8251, 0.5], ["As", "2b", 0, 0.4906, 0.5], ["O", "4c", 0.2146, 0.6546, 0.7243], ["O", "4c", 0.239, 0.48, 0.2798], ["O", "4c", 0.2498, 0.3403, 0.7233]]}}, "values": {"formation_energy_eV_per_atom": -2.32, "energy_above_hull_meV_per_atom": 60, "cohesive_energy_eV_per_atom": 4.8, "band_gap_eV": 4.97, "gap_is_direct": false, "least_direct_gap_eV": 5.22, "density_g_per_cm3": 3.84, "volume_Å3_per_atom": 8.14, "magnetic_order": "none", "dimensions_of_bonding": 3, "is_polar": true, "nearest_neighbours_Å": {"As–O": 1.84, "Al–O": 1.9, "Li–O": 1.99}, "neighbours": {"Li1, Li2 and Li3": "6 O at 1.99 to 2.21 Å [LiO₆ octahedron, uneven bonds, angles 79 to 102°]", "Li4": "6 O (2 at 2.04, 2 at 2.05 and 2 at 2.06 Å) [LiO₆ octahedron, angles 82 to 97°]", "Al": "6 O (2 at 1.90 and 4 at 1.91 Å) [AlO₆ octahedron, angles 81 to 94°]", "As": "6 O (4 at 1.84 and 2 at 1.86 Å) [AsO₆ octahedron, angles 84 to 94°]", "O1, O2 and O3": "1 As at 1.84 to 1.86 Å, 1 Al at 1.90 to 1.91 Å and 4 Li at 1.99 to 2.21 Å"}, "shortest_distances_of_other_pairs_Å": {"Li–Li": 2.71, "Li–Al": 2.81}, "lowest_mixture_of_other_formulas": [{"formula": "Li3AsO4", "space_group": "Pmn2_1", "share_of_atoms": 0.667, "formation_energy_eV_per_atom": -2.087, "structure_is_from": "the Materials Project"}, {"formula": "LiAlO2", "space_group": "R-3m", "share_of_atoms": 0.333, "formation_energy_eV_per_atom": -2.968, "structure_is_from": "the Materials Project"}], "energy_above_that_mixture_meV_per_atom": 60}, "notes_on_the_results": {"notes": ["Through their 6 O, Li1 to Li3 each share edges with 8 Li, 2 Al and 2 As, and corners with 2 Li (Li–O–Li 168 to 170°), 2 Al and 2 As. Through its 6 O, Li4 shares edges with 6 Li, 3 Al and 3 As, and corners with 6 Li (Li–O–Li 168 to 170°). Through its 6 O, Al shares edges with 9 Li and 3 As, and corners with 6 Li. Through its 6 O, As shares edges with 9 Li and 3 Al, and corners with 6 Li.", "No moments survive from a start with parallel spins.", "The band gap is indirect, from the zone-boundary point k = (0, 1, 0) to Γ. The least direct gap lies at a point near k = (0.06, 0, −0.03). Here k is in the reciprocal axes of the conventional cell."]}, "run_times": {"relaxation_and_ground_state": ["The learned potential PET-MAD, first guess at the structure, which DFT may not use (12 atoms): 12 s on 4 vCPUs (AMD EPYC).", "r²SCAN single point, 2 runs (12 atoms): 24 s (100 k-points, spin-polarised) and 31 s (448 k-points) on 4 vCPUs (Intel Xeon).", "r²SCAN relaxation (12 atoms, 100 k-points, 5 steps): 12 s on 4 vCPUs (Intel Xeon).", "r²SCAN single point with band energies (12 atoms, 100 k-points, bands at 193 k-points): 12 s on 16 vCPUs (Intel Xeon).", "r²SCAN single point with band energies, 2 runs (12 atoms, 100 k-points): 9 s (bands at 22 k-points) and 14 s (bands at 21 k-points) on 4 vCPUs (Intel Xeon).", "Together these used 10 vCPU-minutes."]}}